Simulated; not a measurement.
{"formula": "CaAs2O6", "space_group": "P-31m", "property": "point defect", "of": {"defect": "V on Ca's site"}, "method": {"name": "HSE06 supercell at one k-point, with the atoms held where r²SCAN left them after a search in PBEsol, and corrected for its size", "program": "VASP 6.6.1, with our DFT code for the band gap and the permittivities, and pydefect 0.10.1 for the correction", "known_error": "Twelve levels of V to Ni in five semiconductors, none an oxide or halide, lay 0.2 eV too near the valence band on average and up to 0.75."}, "notes": ["Charges from +3 to −3 were calculated, in a supercell of 72 atoms whose images lie 9.7 Å apart. There, at one mean-value k-point, away from Γ, VASP relaxed 37 defect structures with PBEsol, and then, with r²SCAN, the best at each charge that the defect held. A relaxation stops, often at its first step in the second functional, once it is predicted to gain under 4 meV more in the first or 8 meV in the second, and that gain is counted. One that runs out of steps may have up to 50 meV left. The size correction (after Kumagai and Oba) uses a static permittivity of 7.0 to 11.1 by axis.", "Where V has a partly filled d or f shell, its levels are less sure, since its structures and spins are r²SCAN's, and a hybrid too can misplace such a shell.", "The remaining notes are on the crystal's structure and ground state.", "The gap in r²SCAN is typically 20 to 30% too narrow, by our tests."], "caution": "Some of these results are doubtful; see the notes after them.", "values": {"host_band_gap_eV": 5.71, "stable_charges": [3, 2, 1, 0], "further_charges_may_be_stable": true, "transition_levels": [{"charges": "+3/+2", "above_valence_band_eV": 1.16, "below_conduction_band_eV": 4.55}, {"charges": "+2/+1", "above_valence_band_eV": 1.73, "below_conduction_band_eV": 3.98}, {"charges": "+1/0", "above_valence_band_eV": 2.91, "below_conduction_band_eV": 2.8}]}, "structure": {"cell": {"a": 4.841, "c": 5.098}, "sites": [["Ca", "1a", 0, 0, 0], ["As", "2d", "1/3", "2/3", 0.5], ["O", "6k", 0.3769, 0, 0.2981]], "relaxed_in": "r²SCAN", "starting_structure": "a calculated one from the Materials Project"}, "ground_state": {"method": "r²SCAN", "program": "our DFT code", "energy_above_hull_meV_per_atom": 0, "magnetic_order": "none"}, "notes_on_the_results": {"notes": ["VASP then ran HSE06 on seven of the defect's structures and on the perfect cell, with the atoms held. Those are the states that were stable in r²SCAN or might become so, and the hybrid hasn't tested any other charge. The valence-band top is the perfect cell's highest level, moved by r²SCAN's step from its k-point to the true top, and the gap of 5.7 eV is HSE06's by our DFT code.", "The study in r²SCAN has these doubts. At a charge of −3, but for the move of the conduction-band bottom to HSE06's, electrons are bound hardly more deeply than in the perfect crystal, if at all, and may lie on the host. So that charge isn't counted. Whether a charge more negative than 0 is stable isn't known, since that turns on an energy that this method can't give. The hybrid ran only on its structures, so a level beside a charge of −3 isn't settled here either.", "As the Fermi level rises through the gap, the defect's charge goes from +3 to +2, then +1, then 0. (+3/+2) lies 1.16 eV above the valence-band top and 4.55 eV below the conduction-band bottom. (+2/+1) lies 1.73 eV above the valence-band top and 3.98 eV below the conduction-band bottom. (+1/0) lies 2.91 eV above the valence-band top and 2.80 eV below the conduction-band bottom. No negative state was found to be stable in the gap (though the crossing (0/−2) lies only 0.39 eV inside the conduction band).", "Counting from the valence-band top, the study from r²SCAN's energies, in the same gap, has (+3/+2) at 1.67 eV; (+2/+1) at 2.07 eV; (+1/0) at 3.12 eV; (0/−3) at 5.65 eV. Not all of that study's levels are settled.", "At a charge of +3, it has 6 O at 1.64 to 2.48 Å, where Ca had 6 O at 2.37 Å, and lies 0.3 Å off the site, and one O atom has moved 0.7 Å towards the defect's site. At a charge of +2, with one unpaired electron and 84% of the atoms' spin on one V, it has 6 O at 1.66 to 2.39 Å, where Ca had 6 O at 2.37 Å, and one O atom has moved 0.7 Å towards the defect's site. At a charge of +1, with two unpaired electrons and 94% of the atoms' spin on one V, it has 6 O at 2.18 to 2.24 Å, where Ca had 6 O at 2.37 Å. At a charge of 0, with three unpaired electrons and 97% of the atoms' spin on one V, it has 6 O at 2.29 Å, where Ca had 6 O at 2.37 Å.", "At a charge of +2, HSE06 leaves a force of 1.5 eV/Å, net of any in the perfect cell, on an atom, so that state might gain up to some tenths of an eV by relaxing.", "Places off the site weren't searched at a charge of +3, and so small an ion may lie lower at one. Only the nearest neighbours are listed, so longer bonds may be left out.", "HSE06 often makes so wide a gap too narrow, by a few tenths of an eV or, in the widest, by over 2 eV, so levels may lie further from one edge or both than is given, and one just inside the true gap may be missed."]}, "run_times": {"this_property": ["Our DFT code, r²SCAN single point (9 atoms, 5×5×5 k-mesh): 6 s on 4 vCPUs (AMD EPYC).", "Our DFT code, HSE06 single point with band energies (9 atoms, 4×4×4 k-mesh, bands at 4 k-points): 21 s on 16 vCPUs (AMD EPYC).", "Our DFT code, r²SCAN single point with band energies (9 atoms, 6×6×6 k-mesh, bands at 4 k-points): 7 s on 4 vCPUs (AMD EPYC).", "Our DFT code, r²SCAN DFPT Γ-point phonons, permittivity and Born charges with their ground state (9 atoms, 5×5×5 k-mesh, further k-points of its own for the field's response): 11 s on 16 vCPUs (AMD EPYC).", "pydefect, finite-size charge corrections, 44 runs: 2 to 3 s each on 4 vCPUs, summing to 98 s.", "Its runs, timed or not, include those on the perfect crystal, and the semilocal search for the defect's structures."]}}